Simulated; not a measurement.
{"series": "surface segregation, as the face changes (dopant: Al; its sublattice: cation sites; crystal: GaN; cover: none; strain: strained by +3.0% in its plane)", "what_changes": "the face", "about": "These values are gathered from the members' own records, and the series may have further members that aren't given here. A pair of members is compared in the methods that have both. The methods disagree on it if two put it in opposite orders, each by more than any stated margin, and it's otherwise too close to tell if one is within that margin. Signs are counted likewise. A percentage is null where the mean size is within the margin. Agreement between methods doesn't show that they're right.", "quantities": [{"quantity": "the segregation energy from a deep layer to the lowest site in the outermost layer of the atoms that it replaces, with any cover left in place, in eV", "methods_and_checks": ["Plane-wave PAW DFT on slabs in the DFT code, with no zero-point terms. The structures were relaxed with r²SCAN+rVV10, and any other method is a single point on those. This sort of step missed our check against measurements. Against 6 measured segregation enthalpies on Si(001) and Ge(001), r²SCAN+rVV10 was off by 0.29 eV on average (53% of their mean size), and too low in 4. On the same structures the error was 0.30 eV (53%) in HSE06-D3(BJ), 0.26 eV (47%) in rev-vdW-DF2, 0.28 eV (51%) in RPBE. Of 9 differences over 0.3 eV between those cases, r²SCAN+rVV10 had the right sign in 8, and was off by 0.39 eV (72%) on average. The references are all one laboratory's, from growth that may not have reached equilibrium, and no compound was checked. RPBE has no dispersion term, so can put a state that dispersion binds, as it does a large adsorbed molecule, far too high. The methods' agreement is therefore also counted without it. "], "members": [{"member": "(0001)-2×2 with metal adatoms", "r²SCAN+rVV10": 2.09, "HSE06-D3(BJ)": 2.07, "rev-vdW-DF2": 2.14, "RPBE": 2.14}, {"member": "(10-10)", "r²SCAN+rVV10": 0.33, "HSE06-D3(BJ)": 0.35, "rev-vdW-DF2": 0.36, "RPBE": 0.39, "ωB97M-V": 0.31}], "agreement": {"margin": 0.03, "all methods but RPBE": {"on_each_member's_sign": {"agree": 2, "disagree": 0}, "on_each_pair's_order": {"agree": 1, "disagree": 0}}, "all methods": {"on_each_member's_sign": {"agree": 2, "disagree": 0}, "on_each_pair's_order": {"agree": 1, "disagree": 0}}, "HSE06-D3(BJ) against r²SCAN+rVV10": {"on_each_member's_sign": {"agree": 2, "disagree": 0}, "on_each_pair's_order": {"agree": 1, "disagree": 0}, "mean_difference": 0.0, "mean_absolute_difference_as_percent_of_the_mean_size": 1.7, "mean_absolute_difference_in_changes_between_members_as_percent_of_their_mean_size": 2.3}, "rev-vdW-DF2 against r²SCAN+rVV10": {"on_each_member's_sign": {"agree": 2, "disagree": 0}, "on_each_pair's_order": {"agree": 1, "disagree": 0}, "mean_difference": 0.04, "mean_absolute_difference_as_percent_of_the_mean_size": 3.3, "mean_absolute_difference_in_changes_between_members_as_percent_of_their_mean_size": 1.1}, "RPBE against r²SCAN+rVV10": {"on_each_member's_sign": {"agree": 2, "disagree": 0}, "on_each_pair's_order": {"agree": 1, "disagree": 0}, "mean_difference": 0.055, "mean_absolute_difference_as_percent_of_the_mean_size": 4.5, "mean_absolute_difference_in_changes_between_members_as_percent_of_their_mean_size": 0.6}}}, {"quantity": "the segregation energy from a deep layer to the lowest site in the second outermost layer of the atoms that it replaces, with any cover left in place, in eV", "methods_and_checks": ["Plane-wave PAW DFT on slabs in the DFT code, with no zero-point terms. The structures were relaxed with r²SCAN+rVV10, and any other method is a single point on those. This sort of step missed our check against measurements. Against 6 measured segregation enthalpies on Si(001) and Ge(001), r²SCAN+rVV10 was off by 0.29 eV on average (53% of their mean size), and too low in 4. On the same structures the error was 0.30 eV (53%) in HSE06-D3(BJ), 0.26 eV (47%) in rev-vdW-DF2, 0.28 eV (51%) in RPBE. Of 9 differences over 0.3 eV between those cases, r²SCAN+rVV10 had the right sign in 8, and was off by 0.39 eV (72%) on average. The references are all one laboratory's, from growth that may not have reached equilibrium, and no compound was checked. RPBE has no dispersion term, so can put a state that dispersion binds, as it does a large adsorbed molecule, far too high. The methods' agreement is therefore also counted without it. "], "members": [{"member": "(0001)-2×2 with metal adatoms", "r²SCAN+rVV10": 0.33, "HSE06-D3(BJ)": 0.35, "rev-vdW-DF2": 0.34, "RPBE": 0.36}, {"member": "(10-10)", "r²SCAN+rVV10": -0.11, "HSE06-D3(BJ)": -0.09, "rev-vdW-DF2": -0.1, "RPBE": -0.07, "ωB97M-V": -0.1}], "agreement": {"margin": 0.03, "all methods but RPBE": {"on_each_member's_sign": {"agree": 2, "disagree": 0}, "on_each_pair's_order": {"agree": 1, "disagree": 0}}, "all methods": {"on_each_member's_sign": {"agree": 2, "disagree": 0}, "on_each_pair's_order": {"agree": 1, "disagree": 0}}, "HSE06-D3(BJ) against r²SCAN+rVV10": {"on_each_member's_sign": {"agree": 2, "disagree": 0}, "on_each_pair's_order": {"agree": 1, "disagree": 0}, "mean_difference": 0.02, "mean_absolute_difference_as_percent_of_the_mean_size": 9.1, "mean_absolute_difference_in_changes_between_members_as_percent_of_their_mean_size": 0.0}, "rev-vdW-DF2 against r²SCAN+rVV10": {"on_each_member's_sign": {"agree": 2, "disagree": 0}, "on_each_pair's_order": {"agree": 1, "disagree": 0}, "mean_difference": 0.01, "mean_absolute_difference_as_percent_of_the_mean_size": 4.5, "mean_absolute_difference_in_changes_between_members_as_percent_of_their_mean_size": 0.0}, "RPBE against r²SCAN+rVV10": {"on_each_member's_sign": {"agree": 2, "disagree": 0}, "on_each_pair's_order": {"agree": 1, "disagree": 0}, "mean_difference": 0.035, "mean_absolute_difference_as_percent_of_the_mean_size": 15.9, "mean_absolute_difference_in_changes_between_members_as_percent_of_their_mean_size": 2.3}}}]}